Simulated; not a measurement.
{"formula": "Nb6FeNi", "space_group": "Pm-3", "property": "magnetic ground state among collinear orders", "method": {"name": "r²SCAN", "program": "dft", "known_error": "On metals of V to Ni other than oxides and halides in our tests, it told rightly whether a magnet has a net moment or is an antiferromagnet in 82 of 96, made strong magnets' net moments 14% too large on average, and gave moments to 13 of 22 that have no magnetic order. Its competing phases and elements may have used any of our builds. Put on one zero, their energies agreed within 0.13 meV per atom in nine of ten, but about one magnetic run in fifty ended in another state."}, "notes": ["The moments are spins alone, and a site's is that within a sphere whose radius is about 0.4 of its atom's shortest bond.", "r²SCAN puts the magnetic metals Cr, Fe and Co too low in energy beside many of their compounds, so one that has been made can seem unstable, most of all where that element is among its competing phases.", "Plain r²SCAN's moments in the antiferromagnetic metals that we tested were about right where the measured ones are large, but 1 to 2 μB too high where those are about 2 μB or less. Plain r²SCAN also gives moments, small or large, to many metals that have no magnetic order."], "caution": "Some of these results are doubtful; see the notes after them.", "values": {"magnetic_order": "antiferromagnetic", "kind_of_order_is_decided_in_this_method": true, "net_moment_μB_per_formula_unit": 0.0, "site_moments_μB": {"Fe": [2.46, -2.46]}, "list_of_orders": [{"order": "the ground state's order (spins opposed in all of the Fe–Fe pairs at 5.09 Å)", "energy_meV_per_magnetic_atom": -110}, {"order": "spins opposed in 2/3 of the Fe–Fe pairs at 5.09 Å", "energy_meV_per_magnetic_atom": -51}, {"order": "spins opposed in 1/3 of the Fe–Fe pairs at 5.09 Å", "energy_meV_per_magnetic_atom": -25}, {"order": "parallel spins", "energy_meV_per_magnetic_atom": 0}]}, "structure": {"cell": {"a": 5.088}, "sites": [["Nb", "6f", 0.2491, 0, 0.5], ["Fe", "1a", 0, 0, 0], ["Ni", "1b", 0.5, 0.5, 0.5]], "relaxed_in": "r²SCAN", "starting_structure": "a guess, made by putting other elements into another crystal's structure, and relaxing or resizing it with learned potentials"}, "ground_state": {"method": "r²SCAN", "program": "dft", "energy_above_hull_meV_per_atom": 56}, "notes_on_the_results": {"notes": ["By their coarse meshes of k-points, the list's energies can be several meV off.", "Spins are opposed in all of the Fe–Fe pairs at 5.09 Å and in none at 7.19 Å. The spins form alternating (111) layers, 2.9 Å apart.", "This is the lowest state found from five collinear starts. The list's distances and energies, per Fe, are from rougher runs with fewer k-points, on the structure relaxed from parallel spins. With the full k-points, and relaxed only where that promised a gain, this state lies 103 meV per Fe below parallel spins. Relaxing this order promised next to no gain, so its structure is the one to which the parallel start relaxed. The list leaves out the state without moments, which lies at +198."]}}